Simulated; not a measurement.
{"formula": "Zr5Co6Zn", "space_group": "Immm", "property": "magnetocrystalline anisotropy and orbital moments", "method": {"name": "r²SCAN with spin–orbit coupling, in the projected form, by second variation, summed by tetrahedra, without the spins' canting", "program": "dft", "known_error": "On 20 ferromagnetic metals in our tests, given their measured structures and orders, it had the measured easy direction for 16 and the anisotropy constant within a factor of two for 10, but another order can reverse its sign. r²SCAN has no unique form for spins that can tilt. On 60 random magnets with small cells, in the DFT code but with smearing, older PAW data and coarser k-meshes, the spin–orbit part in its multicollinear form, which we trust less, differed from the projected form's by a median of 21%, and had the other sign for 6."}, "notes": ["The anisotropy is for 0 K, and includes the dipolar energy. We haven't tested the orbital moments against measurements.", "An element's sites are numbered as they come in the structure.", "The remaining notes are on the crystal's structure and ground state.", "r²SCAN puts the magnetic metals Cr, Fe and Co too low in energy beside many of their compounds, so one that has been made can seem unstable, most of all where that element is among its competing phases.", "r²SCAN can give a metal moments that are too large, or that the real one lacks, and can choose the wrong order."], "caution": "Some of these results are doubtful; see the notes after them.", "structure": {"cell": {"a": 4.445, "b": 6.33, "c": 13.362}, "sites": [["Zr", "2a", 0, 0, 0], ["Zr", "4i", 0, 0, 0.346], ["Zr", "4j", 0.5, 0, 0.1704], ["Co", "4h", 0, 0.2639, 0.5], ["Co", "8l", 0, 0.2455, 0.1689], ["Zn", "2d", 0.5, 0, 0.5]], "relaxed_in": "r²SCAN", "starting_structure": "a guess, made by putting other elements into a known structure and scaling its cell"}, "values": {"anisotropy_constant_MJ_per_m3": 0.022, "anisotropy_energy_meV_per_magnetic_atom": 0.0043, "easy_axis": "b", "hard_axis": "a", "direction_is_clear_of_the_k_point_error": false, "spin_magnetisation_T": 0.27, "orbital_moments_μB": {"spins along b": {"Zr1": -0.011, "Zr2": -0.011, "Zr3": -0.014, "Co1": 0.043, "Co2": 0.046}, "spins along c": {"Zr1": -0.009, "Zr2": -0.011, "Zr3": -0.012, "Co1": 0.039, "Co2": 0.048}}}, "ground_state": {"method": "r²SCAN", "program": "dft", "energy_above_hull_meV_per_atom": 30, "magnetic_order": "ferromagnetic"}, "notes_on_the_results": {"notes": ["Spin–orbit coupling is added to the collinear state by second variation. In r²SCAN the spin moments within atomic spheres are Zr1 −0.23, Zr2 −0.25, Zr3 −0.28, Co1 1.22, Co2 1.33, Zn −0.04 μB.", "The easiest direction comes out as b. Spins along c cost 0.0043 meV per magnetic atom more, and along a, the hardest, 0.0121. The barrier between the first two is K = 0.0220 MJ/m³, to within about 0.0312 from the k-points and how they are summed. K is too near its error, so which direction is easier isn't settled.", "In meV per magnetic atom, the energy along c less that along b is made of +0.0032 from spin–orbit coupling in second variation with smearing, +0.0012 from removing the smearing and −0.0001 from the dipolar fields between the atoms (without a sample's shape). Half the change in each element's spin–orbit energy is Zr −0.0084, Co +0.0098, Zn +0.0017. That splits what two elements cause together equally between them, and would add up to the first part if second order were exact.", "Orbital moments are means over a site's atoms, projected on orthogonalised (Löwdin) atomic orbitals, in second variation, and positive where parallel to the atom's spin.", "The anisotropy field 2|K|/M would be 0.202 T and the hardness 0.61, but no field, magnetic hardness or energy product is given as a value, since K's sign isn't settled.", "The elements' parts nearly cancel, so second variation may be far off a self-consistent result.", "The dipolar part is summed over the spin density of the run without spin–orbit coupling. It leaves out each atom's field on itself, taking an atom to be all the points that lie nearest to it.", "In its projected form, r²SCAN sees the spin density only along the direction that is being tested, so a tilt of the spins away from that direction has no exchange field. Symmetry lets the spins cant when they lie along some of these directions. The projected form leaves out the energy of that canting, which can exceed the whole anisotropy, and reverse its sign.", "The finest k-mesh has 1,944 points. The directions' energies are summed on it by tetrahedra, which have no smearing but converge more slowly with the k-mesh. The density, the spin and orbital moments and the elements' shares have a Gaussian smearing of 0.1 eV. The PAW data and the cutoff, of 561 eV, are the defaults of the DFT code."]}, "run_times": {"this_property": ["r²SCAN single point (12 atoms, 243 k-points, spin-polarised): 34 s on 8 vCPUs (Intel Xeon).", "NumPy and SciPy, dipolar sum over the spin density: 7 s on 8 vCPUs (Intel Xeon).", "r²SCAN single point with force-theorem magnetic anisotropy, continued from the converged state (12 atoms, 243 k-points, 1,944-point k-mesh for the non-self-consistent bands, spin-polarised): 5.3 min on 8 vCPUs (Intel Xeon).", "Together these used 48 vCPU-minutes."]}}